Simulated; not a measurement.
{"series": "The residual resistivity of amorphous Ru–Si–O with about 10 at.% O", "what_changes": "the share of Si, in place of Ru", "about": "These values are gathered from the members' own records, and the series may have further members that aren't given here. A pair of members is compared in the methods that have both. The methods disagree on it if two put it in opposite orders, each by more than any stated margin, and it's otherwise too close to tell if one is within that margin. Signs are counted likewise. A percentage is null where the mean size is within the margin. Agreement between methods doesn't show that they're right.", "quantities": [{"quantity": "the residual resistivity, in µΩ·cm", "methods_and_checks": ["The Kubo–Greenwood formula on plane-wave DFT in VASP, with our own extrapolation from an added scattering rate η to none, in three glasses of about 140 atoms that a learned potential quenched, with their atoms at rest after relaxations by a learned potential and then PBEsol. The cells' scatter leaves a value unsure by several per cent or more, in all the methods alike, so close members' order is unsure. We haven't tested the size of the glass's cell, or the speed of its quench. This method missed its lab check on glasses. r²SCAN (or PBEsol, for one with moments) was off by a factor of 1.5 on average, where our limit for passing is 1.35, against the measured resistivities of 14 amorphous alloys of transition metals with Si, Al or N. It was too low for 12 of them, and sevenfold too low for the richest in Si. It also put two of Ti with Si in the wrong order, among three pairs that differ only in composition. All were of two elements, only one had N, and none had Cu, Ru, Rh, Ir, B, C, O or two transition metals."], "members": [{"member": "17.9 at.% Si", "note": "Its elements have begun to part, on the scale of the whole cell, so the value may depend on the cell's size.", "r²SCAN": 150.0, "PBEsol": 145.0, "LDA": 144.0}, {"member": "35.7 at.% Si", "note": "Its elements have begun to part, on the scale of the whole cell, so the value may depend on the cell's size.", "r²SCAN": 259.0, "PBEsol": 241.0, "LDA": 238.0}, {"member": "54.3 at.% Si", "note": "Above about 300 µΩ·cm, localisation and the functionals' too small gaps matter, so the true value may be far higher. In our lab check, glasses with 65% of Si or more came out too low, by up to sevenfold. Its elements have begun to part, on the scale of the whole cell, so the value may depend on the cell's size.", "r²SCAN": 618.0, "PBEsol": 574.0, "LDA": 567.0}], "agreement": {"margin": 10.0, "all methods": {"on_each_member's_sign": {"agree": 3, "disagree": 0}, "on_each_pair's_order": {"agree": 3, "disagree": 0}}, "PBEsol against r²SCAN": {"on_each_member's_sign": {"agree": 3, "disagree": 0}, "on_each_pair's_order": {"agree": 3, "disagree": 0}, "mean_difference": -22.3, "mean_absolute_difference_as_percent_of_the_mean_size": 6.5, "mean_absolute_difference_in_changes_between_members_as_percent_of_their_mean_size": 8.3}, "LDA against r²SCAN": {"on_each_member's_sign": {"agree": 3, "disagree": 0}, "on_each_pair's_order": {"agree": 3, "disagree": 0}, "mean_difference": -26.0, "mean_absolute_difference_as_percent_of_the_mean_size": 7.6, "mean_absolute_difference_in_changes_between_members_as_percent_of_their_mean_size": 9.6}}}]}